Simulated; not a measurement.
{"subject": "A step of wet etching: the Sn–N bond of Sn(OH)₃–NHSn(OH)₃, attacked in water by OH⁻, with 3 further water molecules", "context": "The cluster is a free molecule that stands for one site of the oxidised surface of a nitride of Sn, with no lattice to hold it. A metal starts with at most four neighbours here, fewer than it has in many solids, and so may react far more easily than its film. Its levels include its uptake of water, which is taken to be fast, so they aren't like for like with a nonmetal's. It can take up only the case's own few waters, which it shares with any second metal, so it may still have too few. The etchant is met in TMAH, KOH and ammonia baths. Clusters and etchants are crossed systematically, so this needn't be a workable etch, and one step's rate isn't a film's etch rate.", "cluster_smiles": "[OH][Sn]([OH])([OH])[NH:2][Sn:1]([OH])([OH])[OH]", "etchant_smiles": "[OH-:3]", "numbered_atoms": "1 is the centre, 2 leaves it, and 3 or an atom like it attacks. Protons on N, O, S and halogens are free to move, so the names are of the starting forms.", "total_charge": -1, "method": {"search": "A learned potential (OrbMol-v2), with a correction for the solvent that we fitted to DFT, searched at random for the complexes, intermediates and saddles, with protons passing directly or by way of the other molecules. It kept only paths on which the named etchant breaks the named bond, though a water may bind the centre too, and which leave the cluster's other bonds whole. So an attack by another of the molecules, on another bond or on a capping group may be faster. It also left out structures with a further bridge to a metal, which can be much lower. Most of that search ran on a quicker network that we taught to copy the potential, which then refined the lowest. A second search tried more of the waters on each metal, and other ways of sharing them and their protons, at the minima and saddles of the likelier paths, and a third did so again at those that then seemed to decide the barrier. DFT converged those that seemed clearly lower, and ωB97M-V chose among them. B3LYP-D4 binds each of a metal's ligands about 10 kJ/mol more weakly than ωB97M-V. That, and its liking for H₃O⁺, were then allowed for in choosing those forms, the paths and the side wells. All structures are closed shells, so no path by way of radicals, or of the solid's own electrons and holes, was searched.", "structures_and_vibrations": "B3LYP-D4 in PySCF, in a C-PCM continuum of water with SMD's radii (but at least 2 Å for metals), then converged the lowest candidates, followed each saddle downhill to both its ends by relaxations in short steps, and gave the vibrations, by differences of its forces. Its basis is def2-SVP on H to F, and def2-TZVP on heavier atoms without the main groups' f functions, with diffuse functions on N, chalcogens and halogens. Every structure, vibration and energy here is from DFT or beyond. ", "energies": "Final energies are single points by PySCF, in the def2-TZVPD basis with density fitting, in SMD's continuum of water at 25 °C, with SMD18's radii for Br and I and at least 2 Å for each metal. Elements past Kr have def2's scalar-relativistic core potentials, and there is no other relativity, no spin–orbit coupling and no counterpoise correction. The second continuum is C-PCM, with 1.2 times the van der Waals radii (1.32 Å for H, and at least 2.4 Å for metals) and no surface tensions. The values in a vacuum are on the same structures. There most ions with two or more negative charges don't bind their last electrons, which only the basis holds in. CCSD(T) is a composite estimate of its basis limit in a vacuum, with ωB97M-V's solvation energy added: Hartree–Fock in quadruple zeta, MP2's correlation extrapolated from triple and quadruple zeta (both by PySCF), and Psi4's DLPNO-CCSD(T) less its local MP2 in triple zeta, with its normal cut-offs, but for a tight one on pairs and looser ones on triples. The bases are jun-cc-pV(n+d)Z for H, B to F and Al to Cl, cc-pwCVnZ for the d block, and aug-cc-pwCVnZ less its highest diffuse shell for the heavier p block, with core potentials from Cu on. The d block's outer cores and the heavier p block's d shells are correlated, and other cores are frozen. On 14 small reactions of ours, the local approximation was 0.014 eV (0.6% of their mean size) from canonical CCSD(T) on average, and at most 0.04 eV (3%), and bound every complex a little too weakly.", "charges_and_bond_orders": "Charges, Wiberg's bond orders (both in intrinsic atomic orbitals) and frontier levels are ωB97M-V's in SMD. Atoms are numbered by their lines in that point's own structure, and angles are in degrees.", "free_energies": "A free energy adds to each method's energy the zero-point and thermal terms of a rigid rotor and harmonic oscillator, with Grimme's free-rotor entropy for soft modes, at 1 mol/L. Each state is the lowest arrangement that was found for it, with no symmetry number or entropy of conformers, so values are for one bond. Changes of conformer and of hydrogen bonds, the moves of protons away from an intermediate's centre or within the reactants' and products' complexes, and a metal's uptake of water are all taken to be fast.", "barriers_and_rates": "The barrier is the largest rise in free energy along the path, from the separate reactants, their complex, or any intermediate that is reached before that rise's top. B3LYP-D4, with estimated thermal terms, judges which minima off the path are so reached. But where such a minimum seemed deep enough to raise the barrier, and its way in lay within about 30 kJ/mol of that top, ωB97M-V at 25 °C settles it for all methods. Every method's barrier is along the path that is lowest by ωB97M-V, which needn't be its own lowest. Rates are Eyring's, with no tunnelling or recrossing. The continuum is that of pure water at 25 °C at every temperature, which is a rough stand-in for a hot or concentrated bath, and its own entropy is counted in the energy. Bringing molecules together costs a gas's entropy here, so a barrier from the separate reactants probably grows too fast with temperature, by roughly 15 kJ/mol in 100 K, and these rates give no reliable activation energy."}, "known_errors": "These calculations missed their check against measurements, in every method. On 31 measured rates of molecules in water, ωB97M-V's barriers are 13 kJ/mol (17%) off on average, which is over a hundredfold in rate. It orders 49 of 53 clearly different pairs of molecules' rates rightly, but its differences are about as far off as the measured ones are large. Against 19 etch rates of Si, Ge and their compounds, each taken as one site's barrier, it's 27 kJ/mol (30%) off, and orders only 16 of 21 clear pairs rightly, so it doesn't predict selectivities. Its 22 activation energies are 30 kJ/mol (51%) too low on average. No molecule tested an oxidation, fluoride's attack on Si, or any bond of Si or Ge but Si–O, and nothing tested HfO₂, ZrO₂, a low-k film or any III–V compound but AlN. For metals, ωB97M-V's barriers are 15 kJ/mol (29%) too low on average for eight exchanges on dissolved Al and Ga. Against nine etch rates of metals' oxides they are 44 (54%) too low, and order only 8 of 14 clear pairs rightly. Water's own path also runs in such a bath, so a barrier above water's doesn't mean that this etchant slows the step. In our own tests, three new searches in place of the one, with an earlier and less thorough way of following them up, moved 102 barriers by 4 kJ/mol (6%) on average, 13 of them by over 10, and by at most 26. Converging and vibrating the structures again in a triple-zeta basis on every atom moved 21 smaller cases' barriers by 1.2 kJ/mol (1.4%) on average, and by at most 4. The forces leave out the grid's response. Adding it, on a finer grid, moved 34 structures' free energies by 0.3 kJ/mol on average (0.4% of a typical barrier), and by at most 3.", "separate_reactants": {"about": "The zero of every level is the cluster alone at 1 mol/L, and the etchant together with its waters at 1 mol/L, each in the continuum. Its metal has taken up no more water there, so the other levels include any that it then binds.", "cluster": {"centre": "Sn6", "centre's_charge": 1.98, "centre's_neighbours": [{"atoms": "Sn6–N5", "group": "NH(Sn), which leaves", "length_ang": 2.005, "bond_order": 0.8, "charge": -1.17, "hydrogen_bonds_accepted": 0}, {"atoms": "Sn6–O7", "group": "OH", "length_ang": 1.989, "bond_order": 0.69, "charge": -0.92, "hydrogen_bonds_accepted": 0, "angle_from_the_leaving_atom": 116}, {"atoms": "Sn6–O8", "group": "OH", "length_ang": 2.0, "bond_order": 0.65, "charge": -0.9, "hydrogen_bonds_accepted": 1, "angle_from_the_leaving_atom": 101}, {"atoms": "Sn6–O9", "group": "OH", "length_ang": 1.986, "bond_order": 0.69, "charge": -0.93, "hydrogen_bonds_accepted": 0, "angle_from_the_leaving_atom": 115}], "highest_filled_eV": -10.188, "lowest_empty_eV": -0.367, "imaginary_modes_counted_as_real_per_cm": ["10i"]}, "etchant_with_its_waters": {"molecules": "OH⁻ + 3 H₂O", "highest_filled_eV": -9.85}}, "mechanism": "hydrolysis, in which the metal's uptake of water isn't counted as a step of its own", "lowest_path_found": [{"point": "the reactants' complex", "molecules": "Sn₂H₁₄NO₁₀⁻", "free_energy_at_25_C_kJ_per_mol": {"ωB97M-V": -157.0, "PBE0-D3(BJ)": -134.2, "r²SCAN-D4": -171.1, "LC-ωPBE-D3(BJ)": -146.9, "ωB97M-V in C-PCM": -169.4}, "energy_without_thermal_terms_by_ωB97M-V_kJ_per_mol": -253.6, "centre": "Sn6", "centre's_charge": 1.91, "centre's_neighbours": [{"atoms": "Sn6–N5", "group": "NH₂(Sn), which leaves", "length_ang": 2.188, "bond_order": 0.48, "charge": -0.96, "hydrogen_bonds_accepted": 0}, {"atoms": "Sn6–O7", "group": "OH", "length_ang": 2.056, "bond_order": 0.56, "charge": -0.98, "hydrogen_bonds_accepted": 0, "angle_from_the_leaving_atom": 169}, {"atoms": "Sn6–O8", "group": "OH", "length_ang": 2.056, "bond_order": 0.56, "charge": -0.99, "hydrogen_bonds_accepted": 0, "angle_from_the_leaving_atom": 86}, {"atoms": "Sn6–O9", "group": "OH", "length_ang": 2.056, "bond_order": 0.56, "charge": -0.99, "hydrogen_bonds_accepted": 0, "angle_from_the_leaving_atom": 94}, {"atoms": "Sn6–O10", "group": "OH₂", "length_ang": 2.257, "bond_order": 0.3, "charge": -0.75, "hydrogen_bonds_accepted": 0, "angle_from_the_leaving_atom": 88}, {"atoms": "Sn6–O12", "group": "OH", "length_ang": 2.086, "bond_order": 0.49, "charge": -0.9, "hydrogen_bonds_accepted": 1, "angle_from_the_leaving_atom": 86}]}, {"point": "saddle 1", "what": "Between the two ends of its descents, Sn6–N5 breaks.", "unstable_mode_per_cm": "103i", "that_mode_mostly_changes": ["N5–Sn6"], "free_energy_at_25_C_kJ_per_mol": {"ωB97M-V": -93.9, "PBE0-D3(BJ)": -73.0, "r²SCAN-D4": -106.3, "LC-ωPBE-D3(BJ)": -81.5, "ωB97M-V in C-PCM": -109.5}, "energy_without_thermal_terms_by_ωB97M-V_kJ_per_mol": -189.2, "centre": "Sn6", "centre's_charge": 1.94, "centre's_neighbours": [{"atoms": "Sn6–N5", "group": "NH₂(Sn), which leaves", "length_ang": 3.198, "bond_order": 0.06, "charge": -1.0, "hydrogen_bonds_accepted": 1}, {"atoms": "Sn6–O7", "group": "OH", "length_ang": 2.019, "bond_order": 0.61, "charge": -0.98, "hydrogen_bonds_accepted": 0, "angle_from_the_leaving_atom": 62}, {"atoms": "Sn6–O8", "group": "OH", "length_ang": 2.051, "bond_order": 0.54, "charge": -0.89, "hydrogen_bonds_accepted": 1, "angle_from_the_leaving_atom": 76}, {"atoms": "Sn6–O9", "group": "OH", "length_ang": 2.051, "bond_order": 0.57, "charge": -0.98, "hydrogen_bonds_accepted": 0, "angle_from_the_leaving_atom": 85}, {"atoms": "Sn6–O10", "group": "OH", "length_ang": 2.017, "bond_order": 0.63, "charge": -0.96, "hydrogen_bonds_accepted": 0, "angle_from_the_leaving_atom": 172}, {"atoms": "Sn6–O12", "group": "OH", "length_ang": 2.086, "bond_order": 0.49, "charge": -0.9, "hydrogen_bonds_accepted": 1, "angle_from_the_leaving_atom": 88}]}, {"point": "the products' complex", "molecules": "SnH₉NO₅ + SnH₅O₅⁻", "free_energy_at_25_C_kJ_per_mol": {"ωB97M-V": -157.3, "PBE0-D3(BJ)": -137.6, "r²SCAN-D4": -171.2, "LC-ωPBE-D3(BJ)": -149.1, "ωB97M-V in C-PCM": -171.1}, "energy_without_thermal_terms_by_ωB97M-V_kJ_per_mol": -251.4, "centre": "Sn6", "centre's_charge": 1.95, "centre's_neighbours": [{"atoms": "Sn6–N5", "group": "NH₃(Sn), which leaves", "length_ang": 3.876, "bond_order": 0, "charge": -0.79, "hydrogen_bonds_accepted": 0}, {"atoms": "Sn6–O7", "group": "OH", "length_ang": 2.059, "bond_order": 0.57, "charge": -0.98, "hydrogen_bonds_accepted": 0}, {"atoms": "Sn6–O8", "group": "OH", "length_ang": 2.021, "bond_order": 0.63, "charge": -0.96, "hydrogen_bonds_accepted": 0}, {"atoms": "Sn6–O9", "group": "OH", "length_ang": 2.034, "bond_order": 0.58, "charge": -0.94, "hydrogen_bonds_accepted": 1}, {"atoms": "Sn6–O10", "group": "OH", "length_ang": 2.004, "bond_order": 0.65, "charge": -0.99, "hydrogen_bonds_accepted": 0}, {"atoms": "Sn6–O12", "group": "OH", "length_ang": 2.085, "bond_order": 0.49, "charge": -0.89, "hydrogen_bonds_accepted": 1}]}], "barrier": {"at_25_C_kJ_per_mol": {"ωB97M-V": 63.1, "PBE0-D3(BJ)": 61.2, "r²SCAN-D4": 64.8, "LC-ωPBE-D3(BJ)": 65.4, "ωB97M-V in C-PCM": 59.9}, "range_over_the_methods_kJ_per_mol": 5.5, "that_range_as_percent_of_ωB97M-V's_barrier": 9, "by_ωB97M-V_it_runs": "from the reactants' complex to saddle 1", "its_parts_by_ωB97M-V_kJ_per_mol": {"energy_in_a_vacuum": 44.2, "the_continuum": 20.3, "zero_point_energy": -2.1, "thermal_enthalpy": -1.3, "minus_T_times_entropy": 2.0}, "the_same_rise_by_the_structures'_B3LYP-D4_kJ_per_mol": 66.5}, "rates": [{"celsius": 25, "barrier_by_ωB97M-V_kJ_per_mol": 63.1, "log10_of_the_rate_per_second_with_1_mol_per_L_of_etchant": {"ωB97M-V": 1.7, "PBE0-D3(BJ)": 2.1, "r²SCAN-D4": 1.4, "LC-ωPBE-D3(BJ)": 1.3, "ωB97M-V in C-PCM": 2.3}}, {"celsius": 80, "barrier_by_ωB97M-V_kJ_per_mol": 63.7, "log10_of_the_rate_per_second_with_1_mol_per_L_of_etchant": {"ωB97M-V": 3.4, "PBE0-D3(BJ)": 3.7, "r²SCAN-D4": 3.2, "LC-ωPBE-D3(BJ)": 3.1, "ωB97M-V in C-PCM": 3.9}}], "net_reaction": {"about": "That bond's reaction with the neutral reagent, between separate molecules in the continuum with no explicit water, each at 1 mol/L but for water, which is pure. Against eight measured equilibria, ωB97M-V's net reactions are 28 kJ/mol (109%) too favourable for the four in which HF replaces a borate's OH, and 6 (47%) off on average for the rest.", "smiles": "O + [OH][Sn]([OH])([OH])[NH][Sn]([OH])([OH])[OH] >> [NH2][Sn]([OH])([OH])[OH] + [OH][Sn]([OH])([OH])[OH]", "free_energy_at_25_C_kJ_per_mol": {"ωB97M-V": -19.1, "PBE0-D3(BJ)": -17.5, "r²SCAN-D4": -23.2, "LC-ωPBE-D3(BJ)": -15.5, "CCSD(T)": -15.2, "ωB97M-V in C-PCM": -18.8}, "energy_without_thermal_terms_by_ωB97M-V_kJ_per_mol": 6.9}, "starts_in_the_search": 12032, "series": ["M(OH)₃–NHM(OH)₃, in which what changes is the element M", "Sn(OH)₃–NHSn(OH)₃ with each etchant"], "structures_ang": {"the separate cluster": ["O -0.736 1.825 3.026", "Sn -0.102 0.301 1.920", "O 1.157 -0.426 3.277", "O -1.590 -0.978 1.607", "N 0.667 0.799 0.124", "Sn 0.310 -0.106 -1.629", "O 0.042 1.099 -3.189", "O -1.360 -1.119 -1.200", "O 1.758 -1.321 -2.240", "H -1.366 2.384 2.542", "H 1.671 -1.172 2.925", "H -1.646 -1.169 0.642", "H 1.508 1.380 0.156", "H -0.626 1.781 -3.000", "H -1.480 -1.911 -1.749", "H 1.793 -1.369 -3.211"], "the reactants' complex": ["O -3.571 0.464 -1.153", "Sn -1.663 0.945 -0.561", "O -0.810 -0.151 -2.117", "O -2.241 1.838 1.199", "N 0.379 1.091 0.215", "Sn 1.814 -0.503 0.650", "O 2.967 -2.199 0.798", "O 3.039 0.413 -0.724", "O 2.566 0.441 2.315", "O 0.968 -1.643 -1.104", "O -1.883 -1.006 0.552", "O 0.290 -1.338 1.805", "O -1.504 2.670 -1.669", "H -3.883 1.128 -1.788", "H 0.222 -1.103 -1.575", "H -3.207 1.816 1.277", "H 0.865 1.722 -0.431", "H -1.027 -1.223 1.091", "H 3.508 -2.148 1.601", "H 3.331 0.983 2.069", "H 0.561 -2.480 -0.827", "H -2.019 -1.754 -0.051", "H 0.299 1.622 1.088", "H 3.796 -0.159 -0.918", "H 0.500 -2.254 2.044", "H -1.491 -0.601 -2.640", "H -1.805 3.426 -1.143"], "saddle 1": ["O 1.787 -0.976 0.040", "Sn 1.594 1.284 -0.240", "O 2.670 1.036 -1.972", "O 1.474 3.332 -0.139", "N -0.222 0.998 -1.206", "Sn -2.043 -1.360 -0.043", "O -1.185 -1.632 -1.851", "O -1.942 0.009 1.480", "O -3.615 -0.256 -0.763", "O -3.212 -2.937 0.420", "O 3.196 1.317 1.026", "O -0.331 -2.176 0.824", "O 0.390 1.097 1.676", "H 2.042 -1.400 -0.795", "H 3.619 1.138 -1.802", "H 2.227 3.697 0.351", "H -0.131 1.371 -2.156", "H -0.689 -0.785 -1.924", "H 0.938 -1.460 0.358", "H -3.814 -0.517 -1.675", "H -2.680 -3.645 0.817", "H 3.521 0.413 1.161", "H -0.943 1.570 -0.760", "H -2.622 0.693 1.371", "H -0.369 -2.122 1.792", "H -0.531 0.662 1.620", "H 0.872 0.650 2.390"], "the products' complex": ["O 0.985 1.454 -0.975", "Sn -0.844 0.991 -1.788", "O -1.432 2.947 -1.981", "O -0.059 0.890 -3.678", "N -0.266 -1.124 -1.385", "Sn 1.295 -0.919 2.157", "O 2.440 -2.624 2.312", "O 1.722 -0.538 4.096", "O -0.326 -1.918 1.441", "O 2.432 -0.117 0.714", "O -2.679 0.186 -2.241", "O -0.036 0.682 2.255", "O -1.615 1.070 0.316", "H 1.894 0.492 0.143", "H 0.404 1.504 2.520", "H -0.744 0.625 -4.310", "H 0.713 -1.281 -1.640", "H 2.551 -3.039 1.442", "H -0.833 -1.759 -1.953", "H -0.145 -2.871 1.421", "H 1.051 2.405 -0.805", "H -3.299 0.896 -2.470", "H -0.372 -1.406 -0.392", "H 2.374 -1.179 4.420", "H -1.886 3.239 -1.175", "H -2.375 0.484 0.461", "H -0.951 0.909 1.095"]}, "run_times": ["search by a learned potential (OrbMol-v2) plus a model of solvation (27 atoms): 672 s on 32 vCPUs (AMD EPYC).", "convergence of saddles, with the descents to their ends, by B3LYP-D4 in C-PCM water, in PySCF, 2 runs (27 atoms): 652 to 1,207 s each on 16 vCPUs (AMD EPYC).", "relaxation of the lowest candidates by B3LYP-D4 in C-PCM water, in PySCF, 4 runs (27 atoms): 362 to 695 s each on 16 vCPUs (AMD EPYC, Intel Xeon).", "search by a learned potential (OrbMol-v2) plus a model of solvation, 5 runs (11 to 27 atoms): 147 to 1,053 s each on 16 vCPUs (AMD EPYC).", "vibrations by B3LYP-D4 in C-PCM water, in PySCF, 4 runs (27 atoms): 723 to 994 s each on 32 vCPUs (AMD EPYC, Intel Xeon).", "def2-TZVPD single points in PySCF, in four functionals in SMD water, and in ωB97M-V also in C-PCM and a vacuum, 6 runs (27 atoms): 641 to 986 s each on 8 vCPUs (AMD EPYC, Intel Xeon).", "relaxation of the lowest candidates by B3LYP-D4 in C-PCM water, in PySCF (16 atoms): 393 s on 8 vCPUs (AMD EPYC).", "vibrations by B3LYP-D4 in C-PCM water, in PySCF (16 atoms): 296 s on 16 vCPUs (AMD EPYC).", "relaxation of the lowest candidates by B3LYP-D4 in C-PCM water, in PySCF, 4 runs (3 to 11 atoms): 17 to 120 s each on 4 vCPUs (AMD EPYC).", "vibrations by B3LYP-D4 in C-PCM water, in PySCF, 4 runs (3 to 11 atoms): 7 to 149 s each on 4 vCPUs (AMD EPYC, Intel Xeon).", "search by a learned potential (OrbMol-v2) plus a model of solvation, 3 runs (3 to 10 atoms): 10 to 267 s each on 4 vCPUs (AMD EPYC).", "def2-TZVPD single points in PySCF, in four functionals in SMD water, and in ωB97M-V also in C-PCM and a vacuum, 5 runs (3 to 16 atoms): 18 to 459 s each on 4 vCPUs (AMD EPYC, Intel Xeon)."]}